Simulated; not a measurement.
{"title": "On amorphous Al₂O₃ with 7.2 F per nm², one Al atom takes 1 CH₃ in exchange for the surface's halide", "sort": "ligand exchange", "process": "A model of a step in thermal atomic layer etching. Materials and reagents are varied systematically, so this pair needn't be a known or workable etch.", "surface": "amorphous Al₂O₃ with 7.2 F per nm². The reacting atom is one of the top Al atoms, chosen for its bonds to F. It starts with 2 O and 2 F as neighbours, of which 1 F is terminal.", "notation": "Each energy is that of its equation's right side less the left, so it's negative where energy is released. What isn't in square brackets is a gas.", "series": [{"series": "On fluorides and fluorinated surfaces, a metal atom takes 1 CH₃ in exchange for the surface's halide", "what_changes": "the surface", "here": "amorphous Al₂O₃ with 7.2 F per nm²"}, {"series": "On surfaces of Al₂O₃ that end in a halide, a metal atom takes 1 CH₃ in exchange for the surface's halide", "what_changes": "the face or the site", "here": "amorphous Al₂O₃ with 7.2 F per nm²"}, {"series": "On amorphous Al₂O₃ with 7.2 F per nm², one Al atom takes 1 of an anionic ligand in exchange for the surface's halide", "what_changes": "the ligand", "here": "CH₃"}, {"series": "On amorphous Al₂O₃ with 7.2 F per nm², one Al atom takes one CH₃ after another", "what_changes": "their number", "here": 1}], "method": {"slab": "The slab was cut from a glass that the learned potential PET-MAD-S 1.6 quenched from the melt, and that r²SCAN+rVV10 relaxed to zero stress. Its lower part is held, and carries three split water molecules. That potential placed the water, and annealed the slab, and r²SCAN+rVV10 then chose among several forms. The top's F atoms took the places of the hydroxyls from four split water molecules. A search with that potential then led to a lower form of its top, which DFT confirmed and relaxed. For this record DFT relaxed all but the 52 held atoms of the slab's 103 (Al₃₆H₆O₅₃F₈), in a periodic cell of 10.36 by 10.70 Å at 90° (1.11 nm²) that is 30 Å high.", "dft": "Plane-wave PAW DFT in our DFT code, with a cutoff of 570 eV (around which the plane waves fade out), the Γ point alone, Gaussian smearing of 0.02 eV and a dipole correction. Each gas is one molecule in a box, at the same cutoff. Structures were converged on r²SCAN+rVV10's own forces, to 0.03 eV/Å unless a doubt says otherwise, by our optimiser, in which a learned potential only chooses the next point. Each energy is then a single point with a search for lower electronic states, magnetic ones included. The values in HSE06-D3(BJ), rev-vdW-DF2, RPBE and ωB97M-V are such single points on r²SCAN+rVV10's structures, and not those methods' own minima or saddles. RPBE has no dispersion term, so can put a state that dispersion binds, as it does a large adsorbed molecule, far too high.", "search": "Each changed surface was searched with the potential PET-MAD-S 1.6, learned from r²SCAN without spin, with D3(BJ) added, in 144 to 576 relaxations from random starts, short hot dynamics, ligands placed anew and hops of anions. Only forms in which every ligand is whole and bonded to the reacting atom, and no other metal atom has moved by over 1.6 Å, were counted. Those counts include a deeper search, from new starts and with more moves of anions, for the surface without its Al atom and 3 F. More starts were then made from these states' forms and their relatives' (with other ligands, or more or fewer, on this slab or a like one), and most were first relaxed and ranked with a second learned potential. Such a start led DFT to the given form of [the surface with 1 CH₃ on its Al atom and 1 F fewer]. This record's counts and times leave out that ranking, and the starts that weren't kept. Molecules' shapes and spins were searched with the learned potential OrbMol-v2. DFT relaxed the lowest one or few of each, and its own lowest is given. A lower form may exist."}, "known_errors": ["This sort missed our check against the temperatures at which chlorosilanes and TiCl₄ begin to etch fluoride powders, which tests only an order. Over 17 cases, the energy of an atom's whole removal from one flat face in r²SCAN+rVV10 put 28 of 38 like pairs (74%) in the measured order, where the mark was 75% and chance gives 50%. Those cases rest on seven slabs, and no other ligand or sort of surface was tested.", "A search with twice the effort and another seed led DFT to a form of one of the changed surfaces over 0.1 eV lower in 11 of 46 repeated cases (by up to 1.33 eV). Those repeats were made without any deeper search. On halides, slabs with 1.5 to 2.1 times the atoms changed 12 cases' energies by 0.076 eV on average (2.1% of their mean size), and by at most 0.22. VASP, on the same structures and where it found the same total moments, changed 26 cases' energies by 0.035 eV on average (1.3% of their mean size), and by at most 0.18. A finer k-mesh changed 24 cases' energies by 0.007 eV on average (0.2% of their mean size), and by at most 0.08.", "With two or more ligands on the atom, one search alone can miss a far lower form. ", "Molecules and crystals passed our check of the changes between like cases, against measured or tabulated enthalpies, which include the vibrations that these energies lack. r²SCAN+rVV10's mean errors, with their shares of the enthalpies' mean size, were 0.17 eV (5%) for 19 sublimations of halides, 0.10 eV (9%) for 13 gaseous dimers and adducts, 0.31 eV (33%) for 9 gas reactions that each exchange two to four F for Cl (half of it from InF₃ alone) and 0.33 eV (35%) for 4 reactions that form gaseous acetylacetonates. In the first two groups its values mostly lie above the enthalpies. On r²SCAN+rVV10's structures the four shares were 4, 8, 50 and 52% in HSE06-D3(BJ); 11, 10, 39 and 46% in rev-vdW-DF2; 43, 42, 41 and 53% in RPBE; 4, 5, 35 and 24% in ωB97M-V.", "Energies are electronic ones, extrapolated to no smearing, with no zero-point, thermal or entropy terms and no spin–orbit coupling. They hold for this slab and coverage, and the slab's size wasn't varied for this case.", "These are differences between minima. No barrier was calculated, nor any decomposition of the ligands, and each gas is the one written molecule, though some would condense or form larger ones."], "doubts": ["This is one patch of 1.1 nm² of one glass, whose sites differ from each other and from other patches'."], "values": [{"quantity": "energy to take up the last ligand from its acid", "definition": "[the starting surface] + CH₄ → [the surface with 1 CH₃ on its Al atom and 1 F fewer] + HF", "eV": {"r²SCAN+rVV10": 1.82, "HSE06-D3(BJ)": 1.71, "rev-vdW-DF2": 1.55, "RPBE": 1.37, "ωB97M-V": 1.63}, "agreement": "The 4 methods with dispersion agree on the sign, and span 0.27 eV, or 15% of r²SCAN+rVV10's value. RPBE, without dispersion, has the same sign as r²SCAN+rVV10."}, {"quantity": "energy for the atom to leave with its ligands", "definition": "[the surface with 1 CH₃ on its Al atom and 1 F fewer] → [the surface without its Al atom and 3 F] + AlF₂(CH₃)", "eV": {"r²SCAN+rVV10": 3.27, "HSE06-D3(BJ)": 3.14, "rev-vdW-DF2": 2.88, "RPBE": 2.01, "ωB97M-V": 3.22}, "agreement": "The 4 methods with dispersion agree on the sign, and span 0.39 eV, or 12% of r²SCAN+rVV10's value. RPBE, without dispersion, has the same sign as r²SCAN+rVV10."}, {"quantity": "energy for the atom to leave as its plain halide", "definition": "[the starting surface] → [the surface without its Al atom and 3 F] + AlF₃", "eV": {"r²SCAN+rVV10": 3.32, "HSE06-D3(BJ)": 3.21, "rev-vdW-DF2": 2.76, "RPBE": 1.75, "ωB97M-V": 3.16}, "agreement": "The 4 methods with dispersion agree on the sign, and span 0.56 eV, or 17% of r²SCAN+rVV10's value. RPBE, without dispersion, has the same sign as r²SCAN+rVV10."}, {"quantity": "energy of the whole removal from this site", "definition": "[the starting surface] + CH₄ → [the surface without its Al atom and 3 F] + AlF₂(CH₃) + HF", "eV": {"r²SCAN+rVV10": 5.09, "HSE06-D3(BJ)": 4.84, "rev-vdW-DF2": 4.43, "RPBE": 3.38, "ωB97M-V": 4.85}, "agreement": "The 4 methods with dispersion agree on the sign, and span 0.66 eV, or 13% of r²SCAN+rVV10's value. RPBE, without dispersion, has the same sign as r²SCAN+rVV10."}, {"quantity": "dimerisation energy of the product", "definition": "2 AlF₂(CH₃) → (AlF₂(CH₃))₂", "eV": {"r²SCAN+rVV10": -2.16, "HSE06-D3(BJ)": -1.99, "rev-vdW-DF2": -1.83, "RPBE": -1.5, "ωB97M-V": -2.03}, "agreement": "The 4 methods with dispersion agree on the sign, and span 0.33 eV, or 15% of r²SCAN+rVV10's value. RPBE, without dispersion, has the same sign as r²SCAN+rVV10."}, {"quantity": "energy to take up the last ligand from another reagent", "definition": "[the starting surface] + Al(CH₃)₃ → [the surface with 1 CH₃ on its Al atom and 1 F fewer] + AlF(CH₃)₂", "eV": {"r²SCAN+rVV10": -0.35, "HSE06-D3(BJ)": -0.33, "rev-vdW-DF2": -0.55, "RPBE": -0.69, "ωB97M-V": -0.49}, "agreement": "The 4 methods with dispersion agree on the sign, and span 0.22 eV, or 63% of r²SCAN+rVV10's value. RPBE, without dispersion, has the same sign as r²SCAN+rVV10."}, {"quantity": "energy of the whole removal from this site by that reagent", "definition": "[the starting surface] + Al(CH₃)₃ → [the surface without its Al atom and 3 F] + AlF₂(CH₃) + AlF(CH₃)₂", "eV": {"r²SCAN+rVV10": 2.92, "HSE06-D3(BJ)": 2.8, "rev-vdW-DF2": 2.33, "RPBE": 1.32, "ωB97M-V": 2.73}, "agreement": "The 4 methods with dispersion agree on the sign, and span 0.59 eV, or 20% of r²SCAN+rVV10's value. RPBE, without dispersion, has the same sign as r²SCAN+rVV10."}], "notes": ["With 1 CH₃, the Al atom has moved 2.9 Å from its site."], "states": {"about": "All of these are r²SCAN+rVV10's, unless a key names another method. An atom's number is its place in the cell, and a bonded neighbour is any atom within about 1.3 times the sum of the covalent radii. A slab's gap and edges are those of the whole thin slab at its k-points, surface states and underside included, so they aren't the material's own. Where a molecule has no bound empty level, its LUMO is a state of its box. The dipole is the whole cell's, and is positive where its positive end is on top. Numbers differ from state to state. Positions are those of the reacting atom, its ligands and their bonded neighbours, or of the atoms around a vacancy, with the vacuum along +z.", "each": [{"state": "the starting surface", "formula": "Al₃₆H₆O₅₃F₈", "bonded_neighbours_Å": {"Al84": "F101 1.64, F100 1.75, O86 1.78, O87 1.80"}, "bonds_that_tie_it_to_the_surface_Å": {"Al84": [1.75, 1.78, 1.8]}, "bader_charges_e": {"Al84": 2.6}, "gap_eV": {"r²SCAN+rVV10": 4.63, "HSE06-D3(BJ)": 5.66}, "band_edges_from_the_vacuum_eV": {"r²SCAN+rVV10": {"highest_filled": -8.27, "lowest_empty": -3.63}, "HSE06-D3(BJ)": {"highest_filled": -9.13, "lowest_empty": -3.47}}, "dipole_e_Å": -1.2, "positions_Å": "Al84 7.92 0.13 15.73; O86 7.71 1.89 15.75; O87 6.61 -0.63 14.77; F100 9.49 0.29 14.96; F101 8.12 -0.68 17.14"}, {"state": "the surface with 1 CH₃ on its Al atom and 1 F fewer", "formula": "Al₃₆CH₉O₅₃F₇", "other_starts_relaxed_by_dft_lie_higher_by_eV": [0.09, 0.2, 0.25, 0.38], "bonded_neighbours_Å": {"Al84": "F102 1.77, O87 1.80, O78 1.85, C103 1.91"}, "bonds_that_tie_it_to_the_surface_Å": {"Al84": [1.77, 1.8, 1.85]}, "ligands'_bonds_to_metal_atoms_Å": ["CH₃: C103–Al84 1.91"], "rise_from_its_starting_place_Å": 0.42, "bader_charges_e": {"Al84": 2.51, "C103": -0.8, "sum over the ligands": -0.72}, "gap_eV": {"r²SCAN+rVV10": 4.56, "HSE06-D3(BJ)": 5.6}, "band_edges_from_the_vacuum_eV": {"r²SCAN+rVV10": {"highest_filled": -8.16, "lowest_empty": -3.6}, "HSE06-D3(BJ)": {"highest_filled": -9.02, "lowest_empty": -3.42}}, "dipole_e_Å": -1.15, "positions_Å": "O78 6.30 -3.29 14.97; Al84 5.89 -1.94 16.15; O87 6.37 -0.87 14.79; F102 4.13 -2.09 16.13; C103 6.63 -1.70 17.90; H104 6.31 -2.49 18.58; H105 6.34 -0.73 18.33; H106 7.72 -1.72 17.86"}, {"state": "CH₄", "formula": "CH₄", "bonded_neighbours_Å": {"H1": "C2 1.09"}, "bader_charges_e": {"H1": -0.01, "C2": 0.02}}, {"state": "HF", "formula": "HF", "bonded_neighbours_Å": {"H1": "F2 0.92"}, "bader_charges_e": {"H1": 0.72, "F2": -0.72}}, {"state": "the surface without its Al atom and 3 F", "formula": "Al₃₅H₆O₅₃F₅", "other_starts_relaxed_by_dft_lie_higher_by_eV": [0.28, 0.71], "bonded_neighbours_Å": {"O84": "Al82 1.69, Al75 1.70", "Al82": "O74 1.68, O84 1.69, O53 1.78, O85 1.92", "Al72": "O74 1.68, O78 1.76, O70 1.80, O59 1.88", "O85": "Al60 1.76, Al51 1.79, Al82 1.92", "Al63": "O77 1.72, O52 1.79, O66 1.80, O48 1.81", "Al60": "O67 1.76, O85 1.76, O47 1.77, O48 1.79", "Al62": "O80 1.75, O67 1.79, O53 1.79, O69 1.83", "Al51": "O85 1.79, O38 1.80, O64 1.82, O59 1.85"}, "gap_eV": {"r²SCAN+rVV10": 4.07, "HSE06-D3(BJ)": 5.1}, "dipole_e_Å": -1.22, "positions_Å": "Al51 5.98 -0.50 11.75; Al60 8.16 1.92 12.06; Al62 6.11 3.45 13.72; Al63 11.06 1.40 13.57; Al72 7.09 -2.19 13.90; Al82 6.81 0.66 14.44; O84 8.17 1.27 15.23; O85 7.17 0.56 12.56"}, {"state": "AlF₂(CH₃)", "formula": "AlCH₃F₂", "bonded_neighbours_Å": {"Al1": "F2 1.64, F3 1.64, C4 1.92"}, "bader_charges_e": {"Al1": 2.49, "F2": -0.88, "F3": -0.88, "C4": -0.78}, "homo_lumo_gap_eV": {"r²SCAN+rVV10": 7.12, "HSE06-D3(BJ)": 7.71}, "positions_Å": "Al1 8.09 7.55 8.19; F2 7.89 6.11 7.43; F3 8.32 7.49 9.82; C4 8.06 9.23 7.25; H5 8.87 9.88 7.58; H6 8.14 9.09 6.17; H7 7.12 9.76 7.45"}, {"state": "AlF₃", "formula": "AlF₃", "bonded_neighbours_Å": {"Al1": "F4 1.63, F3 1.63, F2 1.63"}, "bader_charges_e": {"Al1": 2.6, "F4": -0.87}}, {"state": "(AlF₂(CH₃))₂", "formula": "Al₂C₂H₆F₄", "bonded_neighbours_Å": {"Al1": "F2 1.64, F10 1.81, F3 1.81, C4 1.92", "Al8": "F9 1.64, F3 1.81, F10 1.81, C11 1.92"}, "bader_charges_e": {"Al1": 2.53, "Al8": 2.53, "F10": -0.91, "C11": -0.78}}, {"state": "Al(CH₃)₃", "formula": "AlC₃H₉", "bonded_neighbours_Å": {"Al1": "C2 1.95, C10 1.95, C6 1.95"}, "bader_charges_e": {"Al1": 2.35, "C10": -0.75}}, {"state": "AlF(CH₃)₂", "formula": "AlC₂H₆F", "bonded_neighbours_Å": {"Al1": "F2 1.66, C3 1.94, C7 1.94"}, "bader_charges_e": {"Al1": 2.41, "F2": -0.89, "C7": -0.77}}]}, "run_times": ["r²SCAN+rVV10 relaxation in our DFT code, with the learned potential PET-MAD choosing the steps, 12 runs (99 to 106 atoms): 34 to 142 s each on 16 vCPUs (AMD EPYC, AMD EPYC 9755, Intel Xeon, Intel Xeon 6975P-C).", "r²SCAN+rVV10 single point in our DFT code, with a search for lower electronic states, 12 runs (99 to 106 atoms): 38 to 109 s each on 16 vCPUs (AMD EPYC, AMD EPYC 9755, Intel Xeon).", "search for low forms with the learned potential PET-MAD and D3(BJ), 5 runs (99 to 106 atoms): 1,318 to 3,803 s each on 16 vCPUs (AMD EPYC).", "search for low forms with the learned potential PET-MAD and D3(BJ) (103 atoms): 2,153 s on 32 vCPUs (Intel Xeon).", "rev-vdW-DF2 single point in our DFT code, with a search for lower electronic states, 4 runs (99 to 106 atoms): 43 to 75 s each on 16 vCPUs (AMD EPYC, AMD EPYC 9755, Intel Xeon).", "RPBE single point in our DFT code, with a search for lower electronic states, 4 runs (99 to 106 atoms): 21 to 49 s each on 16 vCPUs (AMD EPYC, AMD EPYC 9755).", "HSE06-D3(BJ) single point in our DFT code, with a search for lower electronic states, 2 runs (99 to 103 atoms): 13 to 14 s each on one H200.", "ωB97M-V single point in our DFT code, with a search for lower electronic states, 2 runs (99 to 103 atoms): 22 to 26 s each on one H200.", "HSE06-D3(BJ) single point in our DFT code, with a search for lower electronic states (106 atoms): 19 s on one H100.", "ωB97M-V single point in our DFT code, with a search for lower electronic states (106 atoms): 27 s on one H100.", "search for a molecule's low forms with the learned potential OrbMol-v2, 7 runs (2 to 13 atoms): 12 to 77 s each on 8 vCPUs (AMD EPYC).", "r²SCAN+rVV10 relaxation of a molecule in our DFT code, with the learned potential OrbMol-v2 choosing the steps, 7 runs (2 to 14 atoms): 12 to 34 s each on 16 vCPUs (AMD EPYC).", "r²SCAN+rVV10 single point of a molecule in our DFT code, with a search for lower electronic states, 7 runs (2 to 14 atoms): 29 to 50 s each on 8 vCPUs (AMD EPYC).", "rev-vdW-DF2 single point of a molecule in our DFT code, with a search for lower electronic states, 7 runs (2 to 14 atoms): 18 to 37 s each on 8 vCPUs (AMD EPYC).", "RPBE single point of a molecule in our DFT code, with a search for lower electronic states, 7 runs (2 to 14 atoms): 9 to 19 s each on 8 vCPUs (AMD EPYC).", "HSE06-D3(BJ) single point of a molecule in our DFT code, with a search for lower electronic states, 6 runs (2 to 13 atoms): 19 to 41 s each on 8 vCPUs (AMD EPYC).", "ωB97M-V single point of a molecule in our DFT code, with a search for lower electronic states, 4 runs (2 to 7 atoms): 63 to 83 s each on 8 vCPUs (AMD EPYC).", "HSE06-D3(BJ) single point in our DFT code, with a search for lower electronic states (99 atoms): 328 s on 16 vCPUs (Intel Xeon).", "ωB97M-V single point in our DFT code, with a search for lower electronic states (99 atoms): 531 s on 16 vCPUs (Intel Xeon).", "HSE06-D3(BJ) single point of a molecule in our DFT code, with a search for lower electronic states (14 atoms): 14 s on one H200.", "ωB97M-V single point of a molecule in our DFT code, with a search for lower electronic states, 3 runs (10 to 14 atoms): 19 s each on one H200.", "a run of our DFT code that needed more memory, 2 runs (10 to 13 atoms): 31 to 49 s each on 8 vCPUs (AMD EPYC)."]}